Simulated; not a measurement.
{"formula": "HgGe2Br4", "space_group": "Cm", "property": "relaxed structure and formation energy", "method": {"name": "r²SCAN+rVV10", "program": "dft", "known_error": "On layered crystals in our tests, it missed measured formation enthalpies by 0.08 eV per atom and volumes by 1.9% on average. Its competing phases and elements may have used any of our builds. Put on one zero, their energies agreed within 0.13 meV per atom in nine of ten, but about one magnetic run in fifty ended in another state."}, "notes": ["The values with spin–orbit coupling rest on a further run, with no atom moved. All the others leave it out.", "The hull is built from a list of measured and predicted phases of these elements, in the same method. Most of those were relaxed by a learned potential and then loosely by DFT, which in a few left the potential's cell as it was.", "A label such as Br1 counts that element's sites, in the structure's order.", "Our list of phases has no other structure of this formula, so none was compared.", "The gap of a halide in r²SCAN+rVV10 is typically 25 to 35% too narrow, by our tests."], "caution": "Some of these results are doubtful; see the notes after them.", "structure": {"cell": {"a": 10.394, "b": 7.746, "c": 6.147, "beta": 115.89}, "sites": [["Hg", "2a", 0, 0, 0], ["Ge", "4b", 0.1107, 0.247, 0.8017], ["Br", "2a", 0.1863, 0, 0.5992], ["Br", "2a", 0.6913, 0, 0.5568], ["Br", "4b", 0.3364, 0.2474, 0.1663]], "relaxed_in": "r²SCAN+rVV10", "before_relaxation": {"source": "a calculated one from the Alexandria database", "space_group": "Cm", "cell": {"a": 11.712, "b": 8.22, "c": 7.11, "beta": 116.14}, "sites": [["Hg", "2a", 0, 0, 0], ["Ge", "4b", 0.1581, 0.241, 0.3199], ["Br", "2a", 0.2331, 0, 0.5892], ["Br", "2a", 0.7409, 0, 0.6015], ["Br", "4b", 0.3315, 0.2428, 0.2227]]}}, "values": {"formation_energy_eV_per_atom": -0.396, "energy_above_hull_meV_per_atom": 107, "cohesive_energy_eV_per_atom": 2.51, "band_gap_eV": 1.99, "gap_is_direct": false, "least_direct_gap_eV": 2.03, "density_g_per_cm3": 4.96, "volume_Å3_per_atom": 31.8, "magnetic_order": "none", "formation_energy_with_spin_orbit_eV_per_atom": -0.388, "band_gap_with_spin_orbit_eV": 1.91, "least_direct_gap_with_spin_orbit_eV": 1.95, "dimensions_of_bonding": 2, "is_polar": true, "nearest_neighbours_Å": {"Ge–Br": 2.44, "Hg–Ge": 2.77}, "neighbours": {"Hg": "2 Ge at 2.77 Å and 4 Br (2 at 3.05, 1 at 3.18 and 1 at 3.33 Å) [HgBr₄, all to one side, with angles of 77, 78, 80 and 146°; 3 more Br at 3.72 to 3.74 Å]", "Ge": "3 Br (1 at 2.44, 1 at 2.58 and 1 at 2.81 Å) and 1 Hg at 2.77 Å [GeBr₃, with angles of 92, 94 and 96°]", "Br1": "2 Ge at 2.58 Å (96° apart) and 1 Hg at 3.33 Å", "Br2": "2 Ge at 2.81 Å (88° apart) and 1 Hg at 3.18 Å", "Br3": "1 Ge at 2.44 Å and 1 Hg at 3.05 Å (Ge–Br–Hg 98°)"}, "shortest_distances_of_other_pairs_Å": {"Ge–Ge": 3.83}, "lowest_mixture_of_other_formulas": [{"formula": "GeBr2", "space_group": "P2_1/c", "share_of_atoms": 0.643, "formation_energy_eV_per_atom": -0.563, "structure_is_from": "the Materials Project"}, {"formula": "HgBr", "space_group": "I4/mmm", "share_of_atoms": 0.286, "formation_energy_eV_per_atom": -0.492, "structure_is_from": "the Materials Project"}, {"formula": "Ge", "share_of_atoms": 0.071}], "energy_above_that_mixture_meV_per_atom": 107}, "notes_on_the_results": {"notes": ["DFT reaches this structure both by itself and after a learned potential has taken the relaxation's first steps. No distortion of lower symmetry was looked for, except any that an order of spins or orbitals brings, so the crystal may be unstable against one.", "The crystal's relaxation moved far from the starting structure.", "Through its 4 Br, Hg shares edges with 2 Ge, and corners with 2 Ge. Through its 3 Br, Ge shares an edge with 1 Hg, and corners with 1 Hg and 2 Ge (Ge–Br–Ge 88 to 96°).", "The strongest bonds, judged by their lengths, form layers, and the shortest contact between those is Hg–Br at 3.33 Å.", "The formation energy is relative to solid Hg, diamond Ge and solid Br₂.", "No moments survive from a start with parallel spins.", "The band gap is indirect, from a point near k = (1.2, 0, −0.31) to the zone-boundary point k = (1, 0, 0). The least direct gap lies at the zone-boundary point k = (1, 0, 0). Here k is in the reciprocal axes of the conventional cell."]}, "run_times": {"relaxation_and_ground_state": ["The learned potential PET-MAD, first guess at the structure, which DFT may not use (7 atoms): 13 s on 4 vCPUs (AMD EPYC).", "r²SCAN+rVV10 single point, 3 runs (7 atoms): from 12 s (36 k-points, spin-polarised) to 34 s (45 k-points, spin-polarised) on 4 vCPUs, summing to 61 s.", "r²SCAN+rVV10 relaxation, 4 runs (7 atoms): from 8 s (45 k-points, 2 steps) to 48 s (24 k-points, 14 steps) on 4 vCPUs, summing to 1.9 min.", "r²SCAN+rVV10 relaxation (7 atoms, 175 k-points, 7 steps): 28 s on 16 vCPUs (Intel Xeon).", "r²SCAN+rVV10 single point with band energies (7 atoms, 45 k-points, bands at 98 k-points): 8 s on 16 vCPUs (Intel Xeon).", "r²SCAN+rVV10 single point with band energies (7 atoms, 45 k-points, bands at 23 k-points): 10 s on 4 vCPUs (AMD EPYC).", "r²SCAN+rVV10+SOC single point with band energies (7 atoms, 32 k-points, bands at 12 k-points): 8 s on 16 vCPUs (Intel Xeon).", "Together these used 25 vCPU-minutes."]}}